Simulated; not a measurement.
{"formula": "AgIn2SbTe2", "space_group": "I-4m2", "property": "dielectric response", "method": {"name": "r²SCAN perturbation theory for the field, and r²SCAN+rVV10 finite displacements for the vibrations, at 0 K", "program": "dft", "known_error": "In our tests against measurements, in r²SCAN, electronic permittivities were typically 5% off (81 crystals)."}, "notes": ["The remaining notes are on the crystal's structure and ground state.", "r²SCAN+rVV10 puts Cu's and Ag's filled d levels too high, so such a compound's gap is typically 0.6 to 1.1 eV too narrow, and can close.", "With spin–orbit coupling a gap in r²SCAN+rVV10 is usually too narrow, so it needn't be nearer the real one than the gap without."], "caution": "Some of these results are doubtful; see the notes after them.", "structure": {"cell": {"a": 4.563, "c": 19.538}, "sites": [["Ag", "2a", 0, 0, 0], ["In", "4e", 0, 0, 0.3338], ["Sb", "2c", 0, 0.5, 0.25], ["Te", "4f", 0, 0.5, 0.5804]], "relaxed_in": "r²SCAN+rVV10", "starting_structure": "a calculated one, made by putting other elements into a structure from the Materials Project or the Crystallography Open Database and relaxing it with the learned potential PET-OMat"}, "values": {"static_permittivity": null, "electronic_permittivity": null, "ionic_permittivity": null, "refractive_index": null, "principal_refractive_indices": null, "birefringence": null, "reflectance_below_the_gap": null, "electronic_polarisability_Å3_per_formula_unit": null, "static_permittivity_tensor": null, "electronic_permittivity_tensor": null, "born_charges_e": null, "infrared_active_frequencies_cm-1": null, "permittivity_that_each_adds": null, "other_optical_frequencies_cm-1": null, "highest_polar_longitudinal_frequency_cm-1": null}, "ground_state": {"method": "r²SCAN+rVV10", "program": "dft", "energy_above_hull_meV_per_atom": 17, "magnetic_order": "none"}, "notes_on_the_results": {"notes": ["The numbers that follow are only as calculated, and are too unsure to count as results. In r²SCAN+rVV10 the least direct gap is only 0.11 eV, which is too small for us to rely on the response to a field.", "Electronic permittivity ε∞, with the ions held: 13.24 in the plane of a and b and 12.31 along c, with a mean of 12.93. Well below the gap and above the vibrations, the mean gives a refractive index of 3.596, and the birefringence is 0.129, with the lower index for a field along c. The least direct gap is only 0.11 eV in r²SCAN, whose gaps are usually too narrow, so the electronic permittivity and the figures that follow from it may be too large. In our tests r²SCAN's ε∞ was 7% above measurement in GaAs, but 29% in Cu₂O, whose band edge has d states.", "Born charges in e, as means over directions: Ag +1.33, In +2.51 (principal values +2.23, +2.61 and +2.68), Sb −2.05, Te −2.15 (principal values −3.03, −1.96 and −1.46).", "Static permittivity, with the ions free and the cell held: 16.2 in the plane of a and b and 14.2 along c, with a mean of 15.5. Of the 2.61 that the ions add to the mean permittivity, 0.87 comes from the vibration at 153 cm⁻¹ (kinetic energy 52% Te and 47% In), 0.45 from that at 132 cm⁻¹ (55% Te and 44% Ag) and 0.43 from that at 179 cm⁻¹ (54% Sb and 46% In). The lowest vibration that adds 0.1 or more is at 38 cm⁻¹ (56% In, 26% Te and 17% Sb), and adds 0.23. The polar vibrations' mean frequency, weighted by what each adds and taken over inverse squares, is 99 cm⁻¹. That leaves out those under 38 cm⁻¹, which together add only 0.01.", "Optical vibrations at Γ, without the longitudinal shift, in cm⁻¹: 26* (×2), 38* (×2), 92*, 96, 132* (×2), 135*, 153* (×2), 176, 179* (×2), 181*. Those marked * are infrared-active. The lowest optical vibration's kinetic energy is 40% Ag, 30% Te, 18% In and 12% Sb, and the highest one's 54% In and 39% Sb. With the field that a long polar wave brings, the highest frequency in any direction is 189 cm⁻¹.", "Spin–orbit coupling closes the gap in r²SCAN+rVV10, so these values, which leave it out, may be far off."]}, "run_times": {"this_property": ["r²SCAN+rVV10 finite-difference Γ-point phonons with their ground state (6 atoms, 243 k-points): 2.8 min on 16 vCPUs (AMD EPYC).", "r²SCAN DFPT permittivity and Born charges with their ground state (6 atoms, 243 k-points, 2,592-point non-uniform k-mesh for the field's response in a reduced basis): 9.8 min on 16 vCPUs (Intel Xeon).", "Together these used 3.4 vCPU-hours."]}}